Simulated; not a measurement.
{"formula": "K2Tl3Cl5", "space_group": "C2/m", "property": "relaxed structure and formation energy", "method": {"name": "r²SCAN+rVV10", "program": "our DFT code"}, "notes": ["A learned potential took the relaxation's first steps, and DFT finished it. No distortion of lower symmetry was looked for, except any that an order of spins or orbitals brings, so the crystal may be unstable against one.", "The values with spin–orbit coupling rest on a further run, with no atom moved. All the others leave it out. In our tests on six compounds, our DFT code and VASP differed by 0.01 eV per atom on average in the coupling's effect on the formation energy.", "The hull is built from a list of measured and predicted phases of these elements, in the same method. Most of those were relaxed by a learned potential and then loosely by DFT, which in a few left the potential's cell as it was.", "Without spin–orbit coupling, which lowers free atoms of Tl, Pb, Bi and Po, the cohesive energy is too high.", "A label such as Tl1 counts that element's sites, in the structure's order.", "The formation energy is relative to bcc K, hcp Tl and Cl₂ molecules.", "Our list of phases has no other structure of this formula, so none was compared.", "Without spin–orbit coupling, the gap in r²SCAN+rVV10 of a halide of Tl or Pb is typically about 10% too narrow.", "With spin–orbit coupling a gap in r²SCAN+rVV10 is usually too narrow, so it needn't be nearer the real one than the gap without."], "values": {"formation_energy_eV_per_atom": -1.577, "energy_above_hull_meV_per_atom": 67, "cohesive_energy_eV_per_atom": 3.12, "band_gap_eV": 2.74, "gap_is_direct": false, "least_direct_gap_eV": 2.79, "density_g_per_cm3": 4.66, "volume_Å3_per_atom": 30.92, "magnetic_order": "none", "formation_energy_with_spin_orbit_eV_per_atom": -1.526, "band_gap_with_spin_orbit_eV": 2.59, "least_direct_gap_with_spin_orbit_eV": 2.64, "dimensions_of_bonding": 3, "is_polar": false, "nearest_neighbours_Å": {"Tl–Cl": 3.0, "K–Cl": 3.18}, "neighbours": {"K": "7 Cl (4 at 3.18, 1 at 3.19 and 2 at 3.32 Å)", "Tl1": "6 Cl (2 at 3.17 and 4 at 3.21 Å) [TlCl₆ octahedron, angles 79 to 101°]", "Tl2": "5 Cl at 3.00 to 3.14 Å", "Cl1": "2 Tl at 3.00 Å (180° apart) and 4 K at 3.32 Å", "Cl2": "4 Tl (1 at 3.08, 2 at 3.10 and 1 at 3.17 Å) and 2 K at 3.18 Å", "Cl3": "3 Tl (1 at 3.14 and 2 at 3.21 Å) and 3 K (2 at 3.18 and 1 at 3.19 Å)"}, "shortest_distances_of_other_pairs_Å": {"Tl–Tl": 3.95}, "lowest_mixture_of_other_formulas": [{"formula": "TlCl", "space_group": "Pm-3m", "share_of_atoms": 0.6, "formation_energy_eV_per_atom": -1.214, "structure_is_from": "the Materials Project"}, {"formula": "KCl", "space_group": "Fm-3m", "share_of_atoms": 0.4, "formation_energy_eV_per_atom": -2.288, "structure_is_from": "the Materials Project"}], "energy_above_that_mixture_meV_per_atom": 67}, "structure": {"cell": {"a": 16.465, "b": 4.136, "c": 11.322, "beta": 126.67}, "sites": [["K", "4i", 0.1663, 0, 0.7678], ["Tl", "2a", 0, 0, 0], ["Tl", "4i", 0.3901, 0, 0.6361], ["Cl", "2d", 0, 0.5, 0.5], ["Cl", "4i", 0.2209, 0, 0.3022], ["Cl", "4i", 0.3868, 0, 0.0743]], "relaxed_in": "r²SCAN+rVV10", "before_relaxation": {"source": "a calculated one from the Alexandria database", "space_group": "C2/m", "cell": {"a": 16.423, "b": 4.38, "c": 11.666, "beta": 125.66}, "sites": [["K", "4i", 0.1728, 0, 0.7745], ["Tl", "2a", 0, 0, 0], ["Tl", "4i", 0.3875, 0, 0.6294], ["Cl", "2d", 0, 0.5, 0.5], ["Cl", "4i", 0.2148, 0, 0.2972], ["Cl", "4i", 0.3937, 0, 0.0858]]}}, "notes_on_the_results": {"notes": ["Through its 6 Cl, Tl1 shares edges with 6 Tl, and corners with 2 Tl (Tl–Cl–Tl 160°). Through its 5 Cl, Tl2 shares edges with 4 Tl, and corners with 4 Tl (Tl–Cl–Tl 84 to 180°). That count leaves out K.", "No moments survive from a start with parallel spins.", "The band gap is indirect, from a point near k = (0.96, 0.36, −0.47) to the zone-boundary point k = (0.5, 0.5, 0). The least direct gap lies at the zone-boundary point k = (0.5, 0.5, 0). Here k is in the reciprocal axes of the conventional cell."], "on_the_method": {"known_error": "On compounds with a large volume per atom in our tests, it missed measured formation enthalpies by 0.06 eV per atom and volumes by 1.7% on average. Its competing phases and elements may have used any of our builds. Put on one zero, their energies agreed within 0.13 meV per atom in nine of ten, but about one magnetic run in fifty ended in another state."}}, "run_times": {"relaxation_and_ground_state": ["The learned potential PET-MAD, first guess at the structure, which DFT may not use (10 atoms): 9 s on 4 vCPUs (AMD EPYC).", "Our DFT code, r²SCAN+rVV10 single point, 2 runs (10 atoms): 10 s (24 k-points) and 17 s (36 k-points, spin-polarised) on 4 vCPUs (Intel Xeon).", "Our DFT code, r²SCAN+rVV10 relaxation, 2 runs (10 atoms): 13 s (135 k-points, 2 steps) and 20 s (36 k-points, 8 steps) on 16 vCPUs (Intel Xeon).", "Our DFT code, r²SCAN+rVV10 single point with band energies, 2 runs (10 atoms, 36 k-points): 8 s (bands at 88 k-points) and 8 s (bands at 67 k-points) on 16 vCPUs (Intel Xeon).", "Our DFT code, r²SCAN+rVV10 single point with band energies (10 atoms, 36 k-points, bands at 30 k-points): 15 s on 4 vCPUs (Intel Xeon).", "Our DFT code, r²SCAN+rVV10+SOC single point with band energies, 2 runs (10 atoms, 24 k-points): 8 s (bands at 12 k-points) and 20 s (with a search for the band edges over many further k-points) on 16 vCPUs (Intel Xeon).", "Together these used 24 vCPU-minutes."]}}